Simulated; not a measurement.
{"formula": "FeAuBr5", "space_group": "C2/c", "property": "relaxed structure and formation energy", "method": {"name": "r²SCAN+U+rVV10 (U = 2.5 eV on Fe)", "program": "dft", "known_error": "On oxides and halides with a U in our tests, it missed measured formation enthalpies by 0.03 eV per atom and volumes by 2% on average. Its competing phases and elements may have used any of our builds. Put on one zero, their energies agreed within 0.13 meV per atom in nine of ten, but about one magnetic run in fifty ended in another state."}, "notes": ["A learned potential took the relaxation's first steps, and DFT finished it. No distortion of lower symmetry was looked for, except any that an order of spins or orbitals brings, so the crystal may be unstable against one.", "The values with spin–orbit coupling rest on a further run, with no atom moved and the spins started along c. All the others leave it out.", "The hull is built from a list of measured and predicted phases of these elements, in the same method. Most of those were relaxed by a learned potential and then loosely by DFT, which in a few left the potential's cell as it was.", "The energies of the metals with a U, and of O₂, F₂ and Cl₂, each have a shift that is fitted to measured formation enthalpies.", "A label such as Br1 counts that element's sites, in the structure's order.", "The formation energy is relative to Fe's fitted energy, fcc Au and solid Br₂.", "Our list of phases has no other structure of this formula, so none was compared.", "r²SCAN+U+rVV10 can choose the wrong magnetic order, or give one to a crystal that really has none."], "caution": "Some of these results are doubtful; see the notes after them.", "values": {"formation_energy_eV_per_atom": -0.353, "energy_above_hull_meV_per_atom": 105, "band_gap_eV": 0.0, "states_at_fermi_level_per_eV_per_atom": 0.08, "unenhanced_sommerfeld_coefficient_mJ_per_K2_per_mol_of_atoms": 0.18, "density_g_per_cm3": 4.99, "volume_Å3_per_atom": 31.03, "magnetic_order": "antiferromagnetic", "kind_of_order_is_decided_in_this_method": true, "net_moment_μB_per_formula_unit": 0.0, "formation_energy_with_spin_orbit_eV_per_atom": -0.347, "band_gap_with_spin_orbit_eV": 0.0, "states_at_fermi_level_with_spin_orbit_per_eV_per_atom": 0.08, "dimensions_of_bonding": 2, "is_polar": false, "nearest_neighbours_Å": {"Fe–Br": 2.29, "Au–Br": 2.48}, "neighbours": {"Fe": "4 Br (2 at 2.29 and 2 at 2.44 Å) [FeBr₄ tetrahedron, angles 92 to 117°]", "Au": "4 Br (2 at 2.48 and 2 at 2.63 Å) [AuBr₄ square]", "Br1": "2 Au at 2.63 Å (160° apart)", "Br2": "1 Fe at 2.29 Å", "Br3": "1 Fe at 2.44 Å and 1 Au at 2.48 Å (Fe–Br–Au 110°)"}, "lowest_mixture_of_other_formulas": [{"formula": "AuBr3", "space_group": "P2_1/c", "share_of_atoms": 0.571, "formation_energy_eV_per_atom": -0.172, "structure_is_from": "the Materials Project"}, {"formula": "FeBr2", "space_group": "P-3m1", "share_of_atoms": 0.429, "formation_energy_eV_per_atom": -0.838, "structure_is_from": "the Materials Project"}], "energy_above_that_mixture_meV_per_atom": 105}, "structure": {"cell": {"a": 9.431, "b": 10.518, "c": 10.341, "beta": 122.11}, "sites": [["Fe", "4e", 0, 0.4405, 0.25], ["Au", "4a", 0, 0, 0], ["Br", "4e", 0, 0.9565, 0.25], ["Br", "8f", 0.0385, 0.3229, 0.4529], ["Br", "8f", 0.2199, 0.3986, 0.8514]], "relaxed_in": "r²SCAN+U+rVV10 (U = 2.5 eV on Fe)", "before_relaxation": {"source": "a calculated one from the Alexandria database", "space_group": "C2/c", "cell": {"a": 9.666, "b": 12.149, "c": 9.566, "beta": 118.59}, "sites": [["Fe", "4e", 0, 0.3914, 0.25], ["Au", "4a", 0, 0, 0], ["Br", "4e", 0, 0.9159, 0.25], ["Br", "8f", 0.0099, 0.2863, 0.4554], ["Br", "8f", 0.2007, 0.4666, 0.8414]]}}, "notes_on_the_results": {"notes": ["The states at the Fermi level are averaged over about 0.1 eV. Its bands overlap so little that this average may be what gives it most of them, so they and the Sommerfeld coefficient are only rough.", "The crystal's relaxation moved far from the starting structure.", "Through its 4 Br, Fe shares corners with 2 Au. Through its 4 Br, Au shares corners with 2 Fe and 2 Au (Au–Br–Au 160°).", "The strongest bonds, judged by their lengths, form layers, and the shortest contact between those is Au–Br at 3.48 Å.", "Occupations of the d shells' natural orbitals, out of 1 for each spin, with U = 2.5 eV on Fe: Fe, majority 1.00 × 5 and minority 0.30, 0.26 × 2, 0.16, 0.10.", "The electrons with a U may settle in several states, and this is the lowest that a search found in this cell.", "It has no gap, as the valence and conduction bands overlap, by at least 0.11 eV.", "With spin–orbit coupling it has no gap, as the valence and conduction bands overlap by at least 0.05 eV. Without it there is none, as they overlap by at least 0.11 eV. The two overlaps come from different k-points, so a change in them needn't all be the coupling's.", "The crystal comes out as a metal with its U, which suits insulators: a U favours moments, and an order of charges or orbitals that would open a gap can be missed."]}, "run_times": {"relaxation_and_ground_state": ["The learned potential PET-OMat, first guess at the structure, which DFT may not use (14 atoms): 16 s on 4 vCPUs (Intel Xeon).", "r²SCAN+U+rVV10 single point, 24 runs (spin-polarised): from 8 s (14 atoms, 45 k-points, light settings) to 49 s (28 atoms, 24 k-points, light settings) on 16 vCPUs, summing to 7.2 min.", "r²SCAN+U+rVV10 single point (14 atoms, 45 k-points, light settings): 22 s on 4 vCPUs (Intel Xeon).", "r²SCAN+U+rVV10 search for the lowest filling of the orbitals, 2 runs (spin-polarised, light settings): 45 s (14 atoms, 9 k-points) and 1.7 min (28 atoms, 4 k-points) on 4 vCPUs (Intel Xeon).", "r²SCAN+U+rVV10 relaxation, 5 runs (spin-polarised): from 68 s (14 atoms, 96 k-points, 5 steps) to 4.7 min (28 atoms, 120 k-points, 6 steps) on 16 vCPUs (Intel Xeon), summing to 10 min.", "r²SCAN+U+rVV10 single point with band energies, 3 runs (28 atoms, 120 k-points, spin-polarised): from 1.9 min (bands at 51 k-points) to 2.5 min (bands at 123 k-points) on 16 vCPUs (Intel Xeon), summing to 6.9 min.", "r²SCAN+U+rVV10 single point with density of states (28 atoms, 3×3×3 k-mesh, 6×6×6 k-mesh for the density of states, spin-polarised): 2.8 min on 16 vCPUs (Intel Xeon).", "r²SCAN+U+rVV10+SOC single point with density of states (28 atoms, 3×3×3 k-mesh, 6×6×6 k-mesh for the density of states): 4.6 min on 16 vCPUs (Intel Xeon).", "r²SCAN+U+rVV10+SOC single point with band energies (28 atoms, 3×3×3 k-mesh, bands at 15 k-points): 2.0 min on 16 vCPUs (Intel Xeon).", "Together these used 9.2 vCPU-hours."]}}